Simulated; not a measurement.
{"formula": "RbBa2P5O15", "space_group": "Pc", "property": "relaxed structure and ground state", "method": {"name": "r²SCAN0", "program": "dft", "in_general": "The crystal is relaxed with density functional theory in a plane-wave PAW code, using r²SCAN0, a hybrid of r²SCAN with a quarter of exact exchange, with spin. DFT starts from a learned potential's guess (PET-MAD or PET-OMat) where that lies near the starting structure, and from the starting structure too where the guess goes far. A few collinear magnetic orders are tried wherever a moment survives, and the relaxation keeps the starting symmetry unless such an order lowers it. All this is at 0 K, for perfectly ordered crystals, without zero-point energy, spin–orbit coupling, a Hubbard U or long-range dispersion forces. Here r²SCAN relaxes each crystal first and searches its magnetic orders. r²SCAN0 then relaxes it again on a coarser k-mesh, and its energy is corrected to the usual mesh by the change that r²SCAN shows between the two. In HSE06, where we tested it, that leaves an error of about 2 meV per atom in an insulator, and up to 20 in a metal. Where both functionals give a crystal no moments and a gap of over 0.15 eV, and r²SCAN shows that the coarser mesh displaces its structure, that is corrected in the same way."}, "values": {"volume_Å3_per_atom": 15.0, "density_g_per_cm3": 3.63, "formation_energy_eV_per_atom": -2.734, "band_gap_eV": 8.32, "least_direct_gap_eV": 8.35, "magnetic_order": "none"}, "structure": {"cell": {"a": 8.677, "b": 7.307, "c": 13.899, "beta": 128.45}, "sites": [["Rb", "2a", -0.0005, 0.1432, -0.0002], ["Ba", "2a", 0.1823, 0.3397, 0.3779], ["Ba", "2a", 0.5926, 0.3704, 0.2904], ["P", "2a", 0.0927, 0.3916, 0.6088], ["P", "2a", 0.3916, 0.1581, 0.9847], ["P", "2a", 0.4156, 0.1517, 0.7839], ["P", "2a", 0.76, 0.3453, 0.6198], ["P", "2a", 0.8048, 0.0494, 0.1857], ["O", "2a", 0.1997, 0.4569, 0.1983], ["O", "2a", 0.2346, 0.2224, 0.6476], ["O", "2a", 0.2943, 0.0122, 0.4781], ["O", "2a", 0.3303, 0.2103, 0.8541], ["O", "2a", 0.3594, 0.3234, 0.0327], ["O", "2a", 0.4257, 0.0486, 0.2787], ["O", "2a", 0.5788, 0.3597, 0.4908], ["O", "2a", 0.5879, 0.2674, 0.8284], ["O", "2a", 0.6195, 0.1233, 0.0563], ["O", "2a", 0.7578, 0.1624, 0.6798], ["O", "2a", 0.8117, 0.1238, 0.2874], ["O", "2a", 0.8156, 0.4941, 0.7079], ["O", "2a", 0.9368, 0.3012, 0.6172], ["O", "2a", 0.9767, 0.0828, 0.1905], ["O", "2a", 0.9959, 0.4316, 0.478]], "relaxed_in": "r²SCAN0", "starting_structure": "a measured one from the Crystallography Open Database", "before_relaxation": {"space_group": "Pc", "cell": {"a": 8.681, "b": 7.312, "c": 13.837, "beta": 128.5}, "sites": [["Rb", "2a", 0, 0.1419, 0], ["Ba", "2a", 0.1846, 0.3415, 0.3802], ["Ba", "2a", 0.5922, 0.3731, 0.2901], ["P", "2a", 0.092, 0.395, 0.6084], ["P", "2a", 0.3895, 0.158, 0.984], ["P", "2a", 0.4145, 0.1497, 0.7819], ["P", "2a", 0.761, 0.3446, 0.6209], ["P", "2a", 0.8058, 0.0506, 0.1867], ["O", "2a", 0.1997, 0.4541, 0.1991], ["O", "2a", 0.2359, 0.2261, 0.6442], ["O", "2a", 0.291, 0.0118, 0.4781], ["O", "2a", 0.3274, 0.2117, 0.851], ["O", "2a", 0.3575, 0.3255, 0.0327], ["O", "2a", 0.4195, 0.0506, 0.2748], ["O", "2a", 0.5796, 0.3578, 0.4915], ["O", "2a", 0.5911, 0.2612, 0.8286], ["O", "2a", 0.6195, 0.1222, 0.0555], ["O", "2a", 0.7635, 0.1626, 0.6838], ["O", "2a", 0.8168, 0.1234, 0.2912], ["O", "2a", 0.8184, 0.4955, 0.7093], ["O", "2a", 0.9381, 0.2991, 0.6175], ["O", "2a", 0.9764, 0.0848, 0.1891], ["O", "2a", 0.9928, 0.4389, 0.4768]]}}, "measured": ["Measured at 173 K: a = 8.681 Å, b = 7.312 Å, c = 13.837 Å and β = 128.50° (Zhao et al., Journal of the American Chemical Society, 2014; COD 4121993). The relaxed volume is 0.4% larger. In the measured cell, the relaxed fractional coordinates put every atom within 0.06 Å of its measured place."], "notes_on_the_results": {"notes": ["Relaxed RbBa₂P₅O₁₅: space group Pc, 46 atoms in the primitive cell, 15.00 Å³ per atom, 3.63 g/cm³", "Neighbours: Rb has 10 O at 2.81 to 3.55 Å [2 more O at 3.82 to 3.84 Å]. Ba1 and Ba2 have 8 O at 2.63 to 3.06 Å [more O from 3.59 Å]. P1, P2, P3, P4 and P5 have 4 O at 1.47 to 1.62 Å. O1, O5 and O15 have 1 P at 1.48 to 1.49 Å, 2 Ba at 2.73 to 2.99 Å and 1 Rb at 3.12 to 3.15 Å. O2 and O10 have 2 P at 1.58 to 1.62 Å (129 to 140° apart) and 1 Rb at 3.21 to 3.55 Å. O3, O8 and O14 have 1 P at 1.47 to 1.48 Å, 1 Ba at 2.63 to 2.78 Å and 1 Rb at 2.81 to 2.98 Å. O4, O9 and O13 have 2 P at 1.57 to 1.61 Å (133 to 143° apart). O6 has 1 P at 1.47 Å, 1 Ba at 2.71 Å and 1 Rb at 3.37 Å. O7 and O12 have 1 P at 1.48 Å and 2 Ba at 2.76 to 2.97 Å. O11 has 1 P at 1.48 Å, 2 Ba at 2.64 and 3.06 Å and 1 Rb at 3.03 Å. The shortest Ba–P distance is 3.39 Å and Rb–P 3.54 Å.", "Formation energy: −2.734 eV per atom, from bcc Rb (space group Im-3m), bcc Ba (space group Im-3m), black P (space group Cmce; measured enthalpies usually start from red P or else from white P, which lies higher) and O₂ molecules.", "Magnetism: no moments.", "r²SCAN had relaxed the crystal to 15.16 Å³ per atom.", "Band gap (r²SCAN0): 8.32 eV, indirect, from the zone-boundary point k = (0.5, 0.5, 0) to Γ. The least direct gap is 8.35 eV, at Γ. On this structure r²SCAN's gap is 6.08 eV, and its least direct gap is 6.12 eV. Here k is in the reciprocal axes of the conventional cell."]}, "run_times": {"this_calculation": ["The learned potential PET-MAD, first guess at the structure, which DFT may not use (46 atoms): 21 s on 4 vCPUs (AMD EPYC).", "r²SCAN single point, 3 runs (46 atoms): from 28 s (75 k-points) to 71 s (18 k-points, spin-polarised) on 16 vCPUs, summing to 2.1 min.", "r²SCAN single point (46 atoms, 8 k-points): 49 s on 4 vCPUs (Intel Xeon).", "r²SCAN relaxation (46 atoms, 18 k-points, 8 steps): 27 s on 16 vCPUs (AMD EPYC).", "r²SCAN0 relaxation (46 atoms, 8 k-points, 8 steps): 2.8 min on 16 vCPUs (AMD EPYC).", "r²SCAN single point with band energies, 2 runs (46 atoms, 18 k-points): 73 s (bands at 21 k-points) and 2.3 min (bands at 60 k-points) on 16 vCPUs.", "r²SCAN0 single point with band energies (46 atoms, 8 k-points, bands at 2 k-points): 2.5 min on 16 vCPUs (Intel Xeon).", "Together these used 3.1 vCPU-hours."]}}